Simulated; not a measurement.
{"formula": "MnPt3Zn", "space_group": "C2/c", "property": "electric field gradients and quadrupole couplings", "method": {"name": "r²SCAN", "program": "dft", "known_error": "These runs use the DFT code's usual PAW data, as the ground state did."}, "notes": ["The gradients are for atoms at rest. Vzz is the tensor's principal value of largest size. A coupling is the size of eQVzz/h, for the isotope's tabulated quadrupole moment Q (Stone, IAEA, INDC(NDS)-0833, 2021). A site's number counts its element's sites in the structure's order.", "Spin–orbit coupling is left out, which can move the gradients at and beside Pt. In our tests it moved some heavy elements' by next to nothing, and Bi's in Bi₂Se₃ by over half.", "The gradients are those of the magnetic state, whose order, uneven filling of the orbitals or slight distortion can give a site a gradient or an asymmetry that the structure's symmetry forbids. Where it makes a site's atoms differ, the largest is given. An NQR line leaves out the hyperfine field of that order, which would split it.", "The remaining notes are on the crystal's structure and ground state.", "r²SCAN can give a metal moments that are too large, or that the real one lacks, and can choose the wrong order."], "caution": "Some of these results are doubtful; see the notes after them.", "structure": {"cell": {"a": 4.629, "b": 14.251, "c": 4.632, "beta": 105.61}, "sites": [["Mn", "4e", 0, 0.1486, 0.25], ["Pt", "4e", 0, 0.5572, 0.25], ["Pt", "4e", 0, 0.7499, 0.25], ["Pt", "4e", 0, 0.9431, 0.25], ["Zn", "4e", 0, 0.3521, 0.25]], "relaxed_in": "r²SCAN", "starting_structure": "a calculated one from the Alexandria database"}, "values": {"sites": {"Mn": {"Vzz_1e21_V_per_m2": -2.9, "asymmetry": 0.19, "isotope": "55Mn", "quadrupole_coupling_size_MHz": 23.2, "highest_NQR_line_MHz": 6.9}, "Pt1": {"Vzz_1e21_V_per_m2": -3.94, "asymmetry": 0.23, "Vzz_axis": "towards a neighbouring Pt"}, "Pt2": {"Vzz_1e21_V_per_m2": 17.5, "asymmetry": 0.25, "Vzz_axis": "at 47° to its shortest bond (to Mn)"}, "Pt3": {"Vzz_1e21_V_per_m2": 4.05, "asymmetry": 0.82, "Vzz_axis": "at 34° to its shortest bond (to Mn)"}, "Zn": {"Vzz_1e21_V_per_m2": -2.62, "asymmetry": 0.07, "isotope": "67Zn", "quadrupole_coupling_size_MHz": 7.74, "highest_NQR_line_MHz": 2.32}}}, "ground_state": {"method": "r²SCAN", "program": "dft", "energy_above_hull_meV_per_atom": 74, "magnetic_order": "antiferromagnetic"}, "notes_on_the_results": {"notes": ["By Löwdin's projections in the DFT code, Pt1's d orbitals hold 9.15 electrons, and dxy + dx²−y² − (dxz + dyz)/2 − dz² is +0.06, with z along the axis of Vzz; Pt2's d orbitals hold 9.19 electrons, and dxy + dx²−y² − (dxz + dyz)/2 − dz² is −0.07, with z along the axis of Vzz; Pt3's d orbitals hold 9.15 electrons, and dxy + dx²−y² − (dxz + dyz)/2 − dz² is −0.07, with z along the axis of Vzz. These counts move charge from anions to cations, so they compare only between sites with like neighbours, and to about 0.03 electron. A positive imbalance makes Vzz more positive, but uneven p orbitals, which aren't counted, often outweigh it.", "The gradient at Pt1, Pt2 and Pt3 is what is left of large parts that cancel.", "At Mn and Zn, a coarser mesh of k-points may change the gradient by up to a quarter, or by 0.04 × 10²¹ V/m² where it is small.", "We haven't compared a gradient at Pt1, Pt2 and Pt3 with measurement, so the known error doesn't cover it.", "Where the asymmetry is near 1, Vzz's sign and axis say little.", "The remaining notes are on the crystal's structure and ground state.", "In its magnetic order, a distortion strains the crystal by up to 0.2%, which is averaged out in the structure that is given."]}, "run_times": {"this_property": ["r²SCAN single point with electric field gradients (20 atoms, 672 k-points, spin-polarised): 72 s on 60 vCPUs (Intel Xeon).", "r²SCAN single point with electric field gradients on a coarser k-mesh as a check (20 atoms, 336 k-points, spin-polarised): 3.6 min on 16 vCPUs (Intel Xeon).", "r²SCAN single point (20 atoms, 336 k-points, spin-polarised): 7.0 min on 16 vCPUs (Intel Xeon).", "Together these used 4.0 vCPU-hours."]}}